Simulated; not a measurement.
{"formula": "CsV2O4(IO3)3", "space_group": "Ima2", "property": "Bader charges", "method": {"name": "r²SCAN, with Bader's analysis of the density", "program": "our DFT code", "known_error": "In our tests on over 100 crystals, our DFT code's and VASP's mean charges of an element differed by 0.01 e in the median, and by about 0.3 e at most, in perchlorates, where our DFT code's match a calculation with all the electrons."}, "notes": ["Sites are numbered by element in the order of the structure's list, and are given only where an element's atoms differ by 0.05 e or more.", "A Bader charge is not an oxidation state: in a salt it's usually smaller, and in an alloy it also counts how the atoms share the space.", "Our own script averages the atoms' charges, and gives any maximum of the density on a bond between two like atoms of a non-metal or metalloid to those atoms.", "The values leave out spin–orbit coupling.", "The remaining notes are on the crystal's structure and ground state.", "The gap in r²SCAN is typically 20 to 30% too narrow, by our tests."], "structure": {"cell": {"a": 13.883, "b": 10.477, "c": 8.155}, "sites": [["Cs", "4b", 0.25, 0.1087, 0.0002], ["V", "8c", 0.129, 0.0169, 0.492], ["I", "4b", 0.25, 0.7312, 0.2198], ["I", "8c", 0.0075, 0.2446, 0.2661], ["O", "4a", 0, 0, 0.5299], ["O", "4b", 0.25, 0.5134, 0.9119], ["O", "4b", 0.25, 0.6718, 0.4256], ["O", "8c", 0.0198, 0.1662, 0.9524], ["O", "8c", 0.0979, 0.6454, 0.8082], ["O", "8c", 0.1041, 0.123, 0.3005], ["O", "8c", 0.1517, 0.1276, 0.6227], ["O", "8c", 0.1491, 0.6286, 0.1467]], "relaxed_in": "r²SCAN", "starting_structure": "a measured one from the Crystallography Open Database"}, "values": {"mean_charges_e": {"Cs": 0.93, "V": 2.34, "I": 2.73, "O": -1.06}, "charges_of_unlike_sites_e": {"O1": -1.03, "O2": -1.02, "O3": -1.12, "O4": -1.1, "O5": -1.14, "O6": -1.12, "O7": -0.82, "O8": -1.15}, "mean_basin_volumes_Å3": {"Cs": 35.9, "V": 6.5, "I": 15.3, "O": 15.2}}, "ground_state": {"method": "r²SCAN", "program": "our DFT code", "energy_above_hull_meV_per_atom": 0, "magnetic_order": "none"}, "run_times": {"this_property": ["Our DFT code, r²SCAN single point with Bader charges (38 atoms, 72 k-points): 41 s on 16 vCPUs (AMD EPYC)."]}}